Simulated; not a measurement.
{"formula": "IrWO6", "space_group": "P2_1/c", "property": "lattice thermal conductivity", "of": {"temperature_K": 600}, "method": {"name": "the phonons' Boltzmann equation with three-phonon, four-phonon and isotope scattering but none by electrons or spins, and wave-like tunnelling between branches, on forces from r²SCAN", "program": "The DFT code, phono3py 4.13 and FourPhonon 1.3, with our own scripts for the force constants", "known_error": "In our test on six metals, against the lattice's part in published calculations that have the electrons' scattering, three came within 15% and three were about 2 to 4 times too high, and four carbides and nitrides that we checked for their high values were 4 to 9 times too high."}, "notes": ["The crystal is taken as perfectly ordered, and any mixing of its elements on one kind of site, as in a solid solution, would usually lower the conductivity, and greatly if their masses differ widely.", "The conductivity is a mean over directions, for the perfect lattice as it is at 0 K, whether or not that survives to this temperature.", "The force constants were fitted to the forces in 84 randomly displaced supercells, without the long-range forces of Born charges, which need a gap.", "The forces are those of the antiferromagnetic state that was calculated, at 0 K. Heat that the spins carry is left out, and so is their scattering of phonons. That scattering would lower the lattice's part, above all where the spins are disordered.", "In r²SCAN the crystal has no gap, or one of under 0.1 eV. Heat that electrons carry, which is most of a good metal's, is left out, and so is their scattering of phonons. In our test, InAs, InSb and black phosphorus, whose calculated gaps are under 0.1 eV, came within 13% of their measured conductivities. Cu, TiC and θ-TaN came within 15% of the lattice's part in published calculations that have that scattering, but W was 4 times as high. Al was about 2 to 3.5 times as high as published even without it. TiN, HfN, TaC and NbC, which were checked for their high values, were 4 to 9 times as high as published lattice parts.", "The strongest bonds set the cubic forces' share, which says little of a loosely held atom.", "The carriers' medians are weighted by the heat that each mode carries, and that of the free path needn't be the product of the other two. These medians follow whichever modes still carry the heat, so more scattering can raise them.", "Branches are counted from the lowest at each wavevector.", "The phonons' mesh has 405 wavevectors, and a listed mode's share of the heat is that of all its equivalent wavevectors together. The modes nearest Γ also stand for the longer waves that the mesh misses, so their shares, and those of the lowest frequencies, depend on the mesh.", "Tunnelling between branches is in the conductivity, and is left out of the shares of the heat and of the medians.", "The grains' walls are taken to scatter every phonon. The values by axis within one grain have the bulk crystal's tunnelling.", "The heat capacity and the diffusivity too are the vibrations' alone.", "The supercells' electrons are smeared by 0.2 eV, which weakens any anomaly that comes from the Fermi surface.", "Wavevectors q are in the reciprocal axes of the conventional cell.", "The values leave out spin–orbit coupling.", "The remaining notes are on the crystal's structure and ground state.", "Without a U, r²SCAN can turn an insulating oxide or halide with moments into a metal.", "The magnetic orders were compared without spin–orbit coupling, which is strong on Ir, and can change which is lowest.", "r²SCAN can give a metal moments that are too large, or that the real one lacks, and can choose the wrong order."], "values": {"conductivity_W_per_m_K": 6.9, "conductivity_by_axis_W_per_m_K": {"a": 6.3, "b": 6.7, "c": 7.1}, "principal_conductivities_W_per_m_K": [6.3, 6.7, 7.7], "isotopically_pure_conductivity_W_per_m_K": 6.9, "conductivity_in_100_nm_grains_W_per_m_K": 6.1, "conductivity_by_axis_within_one_100_nm_grain_W_per_m_K": {"a": 5.7, "b": 5.9, "c": 6.3}, "frequency_below_which_heat_is_carried_in_100_nm_grains_cm-1": {"50%": 97, "90%": 246}, "percent_of_heat_by_the_lowest_three_branches_in_100_nm_grains": 45, "lattice_thermal_diffusivity_mm2_per_s": 2.3, "isochoric_heat_capacity_MJ_per_m3_K": 2.95, "heat_carriers": {"median_free_path_nm": 7.5, "median_speed_km_per_s": 4.2, "median_lifetime_ps": 1.6, "percent_of_heat_capacity_that_carries_half_the_heat": 4.6}, "frequency_below_which_heat_is_carried_cm-1": {"50%": 94, "90%": 226}, "percent_of_heat_by_frequency_cm-1": {"0 to 50": 16, "50 to 100": 41, "100 to 150": 23, "150 to 200": 8, "200 to 250": 4, "250 to 300": 3, "300 to 350": 1, "over 350": 4}, "percent_of_heat_by_branch": {"1": 20, "2": 15, "3": 14, "4": 11, "5": 10, "6": 8, "7 to 48": 22}, "modes_that_carry_the_most_heat": [{"branch": 1, "at": "q = (0, 0, 1/5)", "equivalent_wavevectors": 2, "frequency_cm-1": 23, "speed_km_per_s": 2.5, "lifetime_ps": 77, "percent_of_heat": 1.5}, {"branch": 1, "at": "q = (0, 1/9, 0)", "equivalent_wavevectors": 2, "frequency_cm-1": 20, "speed_km_per_s": 2.8, "lifetime_ps": 70, "percent_of_heat": 1.5}, {"branch": 1, "at": "q = (1/9, 1/9, −1/45)", "equivalent_wavevectors": 4, "frequency_cm-1": 30, "speed_km_per_s": 2.6, "lifetime_ps": 32, "percent_of_heat": 1.1}, {"branch": 2, "at": "q = (1/9, 1/9, −1/45)", "equivalent_wavevectors": 4, "frequency_cm-1": 39, "speed_km_per_s": 4.5, "lifetime_ps": 10, "percent_of_heat": 1.1}, {"branch": 2, "at": "q = (0, 1/9, 1/5)", "equivalent_wavevectors": 4, "frequency_cm-1": 42, "speed_km_per_s": 4.6, "lifetime_ps": 8.1, "percent_of_heat": 0.9}, {"branch": 2, "at": "q = (0, 0, 1/5)", "equivalent_wavevectors": 2, "frequency_cm-1": 24, "speed_km_per_s": 2.5, "lifetime_ps": 44, "percent_of_heat": 0.9}, {"branch": 2, "at": "q = (1/9, 1/9, −2/9)", "equivalent_wavevectors": 4, "frequency_cm-1": 40, "speed_km_per_s": 4.5, "lifetime_ps": 7.3, "percent_of_heat": 0.8}, {"branch": 3, "at": "q = (0, 1/9, 0)", "equivalent_wavevectors": 2, "frequency_cm-1": 32, "speed_km_per_s": 4.8, "lifetime_ps": 12, "percent_of_heat": 0.7}], "heat_capacity_weighted_anharmonic_linewidth_percent_of_frequency": 3.9, "cubic_forces_at_classical_thermal_displacements_percent_of_harmonic": 19, "four_phonon_percent_of_heat_carrying_phonons_scattering": 14, "tunnelling_percent_of_conductivity": 13}, "structure": {"cell": {"a": 5.217, "b": 5.268, "c": 9.097, "beta": 125}, "sites": [["Ir", "2a", 0, 0, 0], ["W", "2d", 0.5, 0, 0.5], ["O", "4e", 0.1821, 0.2118, 0.4724], ["O", "4e", 0.3046, 0.0077, 0.2494], ["O", "4e", 0.2613, 0.7106, 0.4722]], "relaxed_in": "r²SCAN", "starting_structure": "a calculated one from the Alexandria database"}, "ground_state": {"method": "r²SCAN", "program": "dft", "energy_above_hull_meV_per_atom": 113, "magnetic_order": "antiferromagnetic"}, "notes_on_the_results": {"notes": ["The direction of the lowest principal value lies 5° from a.", "The conductivity would be 15% higher without four-phonon scattering, and unchanged in the relaxation-time approximation.", "Our own correction for the longest sound waves, which phono3py's mesh samples poorly, gives 6% of the conductivity.", "Tunnelling isn't calculated again for the mean values without four-phonon scattering, with one isotope of each element and in grains, but is held at 0.87 W/(m K).", "By the fitted force constants, the lowest optical mode at Γ is 45 cm⁻¹, with 59% of its kinetic energy on W and 39% on Ir; and the lowest mode of the waves that double the cell, at q = (0, 0, 1/2), is 47 cm⁻¹, moving the atoms mostly along a, with 47% of its kinetic energy on W, 40% on Ir and 13% on O. But a separate calculation by frozen waves gave 26 cm⁻¹ for the lowest optical mode at Γ. So at least one of the two calculations is off there, and the conductivity may be too.", "A separate calculation of its harmonic spectrum, by frozen waves, found no imaginary mode at its own wavevectors.", "The remaining notes are on the crystal's structure and ground state.", "Spin–orbit coupling takes the ground state's density of states at the Fermi level from 0.15 to 0.20 per eV per atom."]}, "run_times": {"this_property": ["Drawing of randomly displaced supercells: 2 s on 4 vCPUs (AMD EPYC).", "r²SCAN single point, 90 runs (spin-polarised): from 53 s (64 atoms, 24 k-points) to 3.8 min (80 atoms, 24 k-points) on 16 vCPUs, summing to 2.6 h.", "phono3py and FourPhonon, phonon Boltzmann transport with three-phonon scattering and randomly sampled four-phonon processes, after a fit of force constants to given forces (16 atoms, 405 three-phonon q-points): 3.5 min on 16 vCPUs (Intel Xeon).", "Together these used 42 vCPU-hours."]}}